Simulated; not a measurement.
{"formula": "K4HfS4", "space_group": "P-1", "property": "spin–orbit splittings at the band edges", "method": {"name": "r²SCAN with spin–orbit coupling", "program": "dft", "known_error": "In our tests on 11 semiconductors with no atom heavier than tellurium, r²SCAN's split-off energies were typically 5% under the measured ones (in Carrier and Wei, arXiv:cond-mat/0403409), while its gaps are usually too narrow, and its spin splittings have had only one test against measurement (Sakano et al., arXiv:1205.3005)."}, "notes": ["The bands, and so the gap, were made self-consistent with spin–orbit coupling, with no atom moved.", "The crystal has an inversion, which with time reversal keeps every level twofold, so no band's spins are split.", "Coordinates of k are in the reciprocal axes of the conventional cell.", "The remaining notes are on the crystal's structure and ground state.", "The gap in r²SCAN+rVV10 is typically 20 to 30% too narrow, by our tests."], "values": {"r²SCAN_gap_without_the_coupling_eV": 3.64, "r²SCAN_gap_with_the_coupling_eV": 3.64, "valence_top_at": "near k = (0.54, 0.17, 0.25)", "conduction_bottom_at": "Γ", "valence_spin_splitting_meV": 0, "valence_spin_splitting_coefficient_α_eV_Å": 0, "conduction_spin_splitting_meV": 0, "conduction_spin_splitting_coefficient_α_eV_Å": 0}, "structure": {"cell": {"a": 7.538, "b": 7.901, "c": 10.595, "alpha": 74.2, "beta": 82.62, "gamma": 68.95}, "sites": [["K", "2i", 0.2114, 0.0074, 0.0612], ["K", "2i", 0.2153, 0.7201, 0.443], ["K", "2i", 0.2797, 0.5391, 0.8612], ["K", "2i", 0.2708, 0.0488, 0.652], ["Hf", "2i", 0.2397, 0.3457, 0.2548], ["S", "2i", 0.0453, 0.1531, 0.3196], ["S", "2i", 0.0458, 0.6664, 0.1707], ["S", "2i", 0.4226, 0.3153, 0.4306], ["S", "2i", 0.4715, 0.2209, 0.0987]], "relaxed_in": "r²SCAN+rVV10", "starting_structure": "a guess, made by putting other elements into another crystal's structure, and relaxing or resizing it with learned potentials"}, "ground_state": {"method": "r²SCAN+rVV10", "program": "dft", "energy_above_hull_meV_per_atom": 0, "magnetic_order": "none"}, "notes_on_the_results": {"notes": ["Without the coupling, neither edge is a threefold level that lies clear of the other bands, so no split-off energy is given."]}, "run_times": {"this_property": ["r²SCAN single point (18 atoms, 18 k-points): 34 s on 4 vCPUs (Intel Xeon).", "r²SCAN single point (18 atoms, 75 k-points): 32 s on 16 vCPUs (Intel Xeon).", "r²SCAN single point with band energies, 3 runs (18 atoms, 18 k-points): from 11 s (bands at 30 k-points) to 23 s (bands at 107 k-points) on 16 vCPUs (Intel Xeon), summing to 45 s.", "r²SCAN+SOC single point with band energies (18 atoms, 18 k-points, with a search for the band edges over many further k-points): 35 s on 16 vCPUs (Intel Xeon).", "Together these used 32 vCPU-minutes."]}}